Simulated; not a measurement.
{"formula": "Li2CaGeO4", "space_group": "I-42m", "property": "point defect", "of": {"defect": "Sb on Ge's site"}, "method": {"name": "r²SCAN supercell at one k-point, searched from several starting structures in PBEsol, relaxed in VASP, given its energies by single points in our DFT code, corrected for its size, and set against HSE06's band edges", "program": "VASP 6.6.1 for the supercells' structures, with our DFT code for their energies, our DFT code for the band edges and the permittivity, and pydefect 0.10.1 for the correction", "known_error": "Twenty donors' levels were 0.15 eV from measured ones on average, but the seven deeper than 0.1 eV were 0.4 off and the worst 1.4; formation energies were 0.5 eV off for Schottky and Frenkel pairs, nearly all in halides, and a like calculation of neutral oxygen vacancies was 0.8 eV off. All those tests but the oxygen vacancies' had VASP's energies for the supercells, and not our DFT code's. The cells weren't relaxed again in our DFT code, which would usually change the energies only slightly. A capture's relaxation and emission peak are more sensitive to that."}, "notes": ["Charges from +1 to −1 were calculated, in a supercell of 64 atoms whose images lie 9.8 Å apart. There, at one mean-value k-point, away from Γ, VASP relaxed eleven defect structures with PBEsol, and then, with r²SCAN, the best at each charge that the defect held. A relaxation stops, often at its first step in the second functional, once it is predicted to gain under 4 meV more in the first or 8 meV in the second, and that gain is counted. One that runs out of steps may have up to 50 meV left. The size correction (after Kumagai and Oba) uses a static permittivity of 8.2 to 12.1 by axis.", "The remaining notes are on the crystal's structure and ground state.", "The gap in r²SCAN is typically 20 to 30% too narrow, by our tests."], "caution": "Some of these results are doubtful; see the notes after them.", "values": {"host_band_gap_eV": 6.17, "stable_charges": [1, -1], "transition_levels": [{"charges": "+1/-1", "above_valence_band_eV": 4.21, "below_conduction_band_eV": 1.97}], "formation_energy_with_fermi_level_at_valence_band_top_eV": {"+1": -2.26, "0": 2.16, "-1": 6.16}, "formation_energy_with_fermi_level_in_mid_gap_eV": 0.83, "growth_for_these_energies": {"favours_the_defect": "most", "chemical_potentials_from_elements_at_0_K_eV": {"Sb": 0.0, "Ge": -1.47}, "in_equilibrium_with": ["elemental Sb", "solid Li₅SbO₅ from the Materials Project", "solid Li₃SbO₄ from the Materials Project", "solid LiCa₃SbO₆ (structure by analogy)"]}, "capture_of_a_carrier": {"charge_before": -1, "captures": "hole", "zero_phonon_line_eV": 4.0, "relaxation_energy_eV": 1.91, "mean_phonon_energy_meV": 42, "huang_rhys_factor": 45.9, "classical_barrier_to_nonradiative_capture_eV": 0.57, "emission_peak_if_radiative_eV": 2.09, "emission_width_at_300_K_eV": 0.81}}, "structure": {"cell": {"a": 5.124, "c": 6.583}, "sites": [["Li", "4d", 0, 0.5, 0.25], ["Ca", "2a", 0, 0, 0], ["Ge", "2b", 0, 0, 0.5], ["O", "8i", 0.2019, 0.2019, 0.3508]], "relaxed_in": "r²SCAN", "starting_structure": "a measured one from the Crystallography Open Database"}, "ground_state": {"method": "r²SCAN", "program": "our DFT code", "energy_above_hull_meV_per_atom": 0, "magnetic_order": "none"}, "notes_on_the_results": {"notes": ["Aligned by the mean electrostatic potential, HSE06's valence-band top lies 0.83 eV below r²SCAN's, and its conduction-band bottom 0.25 eV above r²SCAN's, whose gap is 5.09 eV with the supercell's settings. Unless it is said below, a deep level stays put while those edges move, so its depth changes by that edge's shift.", "The formation energies and levels are from single points in our DFT code with r²SCAN, at the same k-point, on the structures that VASP relaxed: the perfect cell's and the defect's at charges of +1, 0 and −1. The elements' energies are our DFT code's too, as the chemical potentials are. The structures, the spins, the orbitals that decide which states count and the relaxation that follows a capture are VASP's. So are r²SCAN's own gap and band edges above, and the energy by which the perfect crystal traps a carrier, which therefore compares only roughly with the energies here.", "The level (+1/−1) takes more than one electron at once (negative U), and there the charge 0 lies 0.21 eV higher.", "At a charge of +1, it has 4 O at 1.88 Å, where Ge had 4 O at 1.76 Å. At a charge of −1, it has 3 O at 1.97 Å, where Ge had 4 O at 1.76 Å (of which 1 O is now 2.64 Å away), and one O atom has moved 1.0 Å away from the defect's site.", "At a charge of −1 the defect can capture a hole from the valence-band top, which frees 4.00 eV. The atoms then move, by 5.6 amu^½ Å in mass-weighted distance, and give 1.91 eV to phonons, so the emission peaks at 2.09 eV. Of that relaxation, 0.44 eV is the correction for the cell's size, mostly for the ions' polarisation beyond it. The motion and its forces are only those within the cell. By the forces that set off that motion, the phonons' mean energy is 42 meV, and so the Huang–Rhys factor is 46. That makes the band 0.66 eV wide at half its height in the cold, and 0.81 eV at 300 K. The two states' parabolas cross 0.57 eV up, which is the classical barrier to capture without light. Any error in HSE06's gap passes into these energies. This capture is at the level (0/−1), 4.00 eV above the valence-band top and 2.17 eV below the conduction-band bottom. That isn't among the levels above, since the state at a charge of 0 misses being stable by 0.21 eV where it comes nearest. In that state, with one unpaired electron and 92% of the atoms' spin on one Sb and four O, it has 4 O at 1.98 Å, where Ge had 4 O at 1.76 Å. Stiff modes rule the phonons' mean energy, so the Huang–Rhys factor is a lower bound. The hole is taken from its band's edge, though by this method it first traps itself in this crystal, by 0.67 eV, which would lower the zero-phonon line by as much. In our tests in GaN, this method's emission peaks were 0.15 to 0.9 eV too low.", "O₂ is taken as no richer than at 1000 K and 1 bar, and all else is at 0 K. With the Fermi level less than 2.26 eV above the valence-band top, or less than 0.02 eV below the conduction-band bottom, its energy is below zero, so it would form until it had pushed the Fermi level back.", "Only the nearest neighbours are listed, so longer bonds may be left out. HSE06 often makes so wide a gap too narrow, by a few tenths of an eV or, in the widest, by over 2 eV, so levels may lie further from one edge or both than is given, and one just inside the true gap may be missed. The edges' error also passes into the formation energies of charged states, and of those with a shallow or localised carrier."]}, "run_times": {"this_property": ["Our DFT code, r²SCAN single point (8 atoms, 5×5×5 k-mesh): 5 s on 4 vCPUs (AMD EPYC).", "Our DFT code, HSE06 single point with band energies (8 atoms, 75 k-points, bands at 3 k-points): 18 s on 16 vCPUs (AMD EPYC).", "Our DFT code, r²SCAN single point with band energies (8 atoms, 6×6×6 k-mesh, bands at 4 k-points): 7 s on 4 vCPUs (AMD EPYC).", "Our DFT code, r²SCAN DFPT Γ-point phonons, permittivity and Born charges with their ground state (8 atoms, 5×5×5 k-mesh, further k-points of its own for the field's response): 22 s on 4 vCPUs (AMD EPYC).", "pydefect, finite-size charge corrections, 11 runs: 2 to 4 s each on 4 vCPUs, summing to 25 s.", "Our DFT code, r²SCAN single point, 4 runs (64 atoms, 1 k-point): from 13 s (charged cell) to 43 s (spin-polarised) on 4 vCPUs (Intel Xeon), summing to 99 s.", "Its runs, timed or not, include those on the perfect crystal, and any on an element, but not those behind its hull of competing phases."]}}